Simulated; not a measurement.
{"fragment": "Mo(N(CH3)2)4", "formula": "MoC8H24N4", "covered_by": "C*, 12 in the cell, or 7.2 a nm²", "face": "Mo(321)", "about": "Part of a network of reactions for the thermal atomic layer deposition of Mo on itself. The slab was cut from the crystal at rev-vdW-DF2's lattice (a = 3.149 Å), and is 8.2 Å thick, with its lowest 45% of atoms held. It has narrow (110) terraces, between close-packed steps. In rev-vdW-DF2's tests of this slab with Cl, CO and an adatom, a finer k-mesh than the energies' moved an energy of adsorption by up to 0.02 eV (0.9%), a wider cell (where the site was the same) by 0.010 eV (0.5%), and more held layers by 0.007 eV (0.4%), where the percentages are of those energies' mean size.", "method": "Plane-wave PAW DFT in our DFT code. rev-vdW-DF2 made the structures and vibrations, from starts that learned potentials proposed, and r²SCAN+rVV10, optB88-vdW and RPBE are single points on those structures. optB88-vdW is close kin to rev-vdW-DF2, so their agreement shows little. RPBE has no dispersion, so it binds large fragments too weakly, to the slab and to each other. A star marks what is adsorbed. Energies are electronic, with no zero-point energy unless they say so. PET-MAD ran with D3 dispersion. The slab is Mo99, with its lowest 45 atoms held, in a cell of 1.67 nm² by 27.5 Å, with a dipole correction. Its k-mesh is 2×2 shifted for structures and 2×2 shifted for energies, which are extrapolated from a Gaussian smearing of 0.2 eV. Each energy had a search for lower electronic states. rev-vdW-DF2's also tested for a magnet, and the other methods have spin only where it found one. In a bond or a structure the slab's atoms are marked (s) and the layer's (l), and z is from the slab's highest atom under the layer alone. Atoms count as bonded within 1.22 times the sum of their covalent radii plus 0.1 Å, and hollows of different stacking aren't told apart. Wavenumbers are with the slab held still, so by the reduced mass the stretch of a bond to one of its atoms is too low, by up to about half where that atom is much the lighter. The layer is held still too, so the stretch of a heavy atom's bond to one of its light atoms can be several times too low. The layer's copies are spectators, and whatever the equation names is added to them. Every structure has that same count, which stay whole on the slab but are arranged anew, and its energy is taken against the layer alone, as its own search arranged it, which needn't be the lowest way. What is added can squeeze the spectators into the rest of a small cell, which can cost more than on a wide face at this coverage. Only a metal atom that is added, bare or in a complex, may bond to spectators, and not if one of its ligands is their like. Any other bond to one counts as another species, and so as another step. Whether such a layer would form, or last at a process's temperature, isn't tested here.", "the_layer_alone_in_rev-vdW-DF2": {"copies_by_their_bonds": {"C to 5 Mo": 9, "C to 4 Mo": 2, "C to 6 Mo": 1}, "it_rebuilds_the_face": "It moves atoms of the slab by up to about 1.2 Å."}, "known_errors": ["Against 9 binding energies of H, O and small molecules on Ru, Rh and Ir, derived from measurements, the mean absolute error was 0.33 eV (29% of the mean size) in rev-vdW-DF2, 0.49 (43%) in r²SCAN+rVV10, 0.33 (29%) in optB88-vdW and 0.29 (25%) in RPBE. In rev-vdW-DF2, all of them were too strong. RPBE's error is mostly that of NH₃ and two alkanes, which it binds too weakly or not at all. In rev-vdW-DF2, 7 differences between them of over 0.2 eV (0.61 on average) were 25% off, and 100% had the right sign. So rev-vdW-DF2 missed our pass mark (0.2 eV and 25%, with differences under 50% off and 85% right in sign). Trends between faces are barely tested. No measured case had a halogen, a precursor or a large ligand, or was on Mo or a compound.", "In all 26 whole reactions that were checked against tabulated enthalpies (of metal halides, carbonyls and RuO₄), all four methods put the way from the gaseous precursor to the film too far uphill, by a mean 1.6 to 1.9 eV a molecule (47% to 57% of the mean size). Their spread doesn't show this error, and how it's shared among the steps is unknown.", "That check is of clean faces. Among spectators only two values were checked, water's binding among O on Ru and CO's barrier to burning among O on Rh (with 0.44 of a layer, against the measured 0.5), and the mean absolute error was 0.18 eV (20% of the mean size) in rev-vdW-DF2, 0.33 (37%) in r²SCAN+rVV10, 0.18 (21%) in optB88-vdW and 0.27 (30%) in RPBE. These are too few for a pass.", "A lower arrangement may exist. A fragment that is no step's reactant has seldom had such a start.", "Of 161 random states and tops on covered faces, a search twice as long from another seed found one lower by over 0.1 eV for 29 (18%), by 1.12 eV at most, and only a higher one for 25. It found one for 1 of the 2 that had none.", "In 14 random cases with no spin in the narrower cells, VASP's r²SCAN+rVV10 gave the saddles' heights over their two ends within 0.008 eV of this program's on average (1.0% of their mean size), and 0.04 eV at worst."], "search": "The learned potential PET-MAD relaxed 112 starts, and then 64 changes to the lowest. The starts brought the free molecule down onto the layer or into a hole in it, or took its poses from the clean face, so a lower form may lie behind a barrier. One more had DFT's state on the clean face, held while the spectators settled. Some were set aside, as two spectators came within bonding distance (21 starts); it broke up (4 starts); one of the slab's atoms left its site (2 starts). Another learned potential relaxed the lowest again. DFT relaxed 5 of the proposed structures.", "reaction": "Mo(N(CH3)2)4(g) → Mo(N(CH3)2)4*", "its_energy_eV": {"covered": {"rev-vdW-DF2": -4.53, "r²SCAN+rVV10": -4.94, "optB88-vdW": -4.65, "RPBE": -1.46, "range": "3.48 eV, 89% of their mean size (0.41 eV without RPBE)", "signs": "agree"}}, "entrance": "PET-MAD pressed the molecule through the layer onto the slab and lifted it off in several ways, and DFT relaxed only the highest point of the lowest one or two, with the height of its centre held and springs that keep its bonds from stretching far, which can raise it. A point whose layer then moved by over 0.8 Å is passed over, so the easiest way in may be lower. It lay 3.3 Å from the slab, and at -1.26 eV against the free molecule in rev-vdW-DF2. So no clear barrier over the gas was seen, but the potential may hide one further in.", "in_rev-vdW-DF2": {"bonded": "Mo to 3 Mo; N to 1 Mo (×2); Mo to a spectator's C", "bonds_to_the_slab_Å": {"Mo1–Mo(s)": [2.56, 3.01, 3.44], "N6–Mo(s)": [2.09], "N24–Mo(s)": [2.14]}, "own_bonds_Å": {"Mo1–N6": 2.31, "C2–N6": 1.47, "N6–C7": 1.48, "Mo1–N15": 1.99, "C11–N15": 1.46, "N15–C16": 1.46, "Mo1–N24": 2.28, "C20–N24": 1.48, "N24–C25": 1.48, "Mo1–N33": 1.99, "C29–N33": 1.46, "N33–C34": 1.44}, "bader_charge_e": -0.11, "bader_charges_e": {"Mo1": 1.55, "C2": 0.32, "N6": -1.08, "C7": 0.29, "C11": 0.33, "N15": -1.04, "C16": 0.31, "C20": 0.28, "N24": -1.1, "C25": 0.28, "C29": 0.32, "N33": -1.02, "C34": 0.33}, "work_function_eV": {"the_layer_alone": 4.58, "with_it": 3.55}, "wavenumbers_cm-1": "47 50 63 76 89 110 125 129 139 147 165 177 192 197 209 212 232 239 246 256 260 262 273 278 284 290 299 310 334 343 354 361 379 440 452 472 498 524 532 869 884 921 925 1000 1003 1016 1020 1044 1046 1050 1061 1085 1091 1096 1103 1112 1116 1119 1138 1179 1191 1210 1214 1357 1364 1377 1379 1388 1393 1396 1403 1411 1414 1415 1419 1420 1423 1427 1430 1434 1435 1438 1440 1444 1449 1450 1459 2822 2858 2861 2864 2878 2881 2882 2888 2902 2903 2906 2910 2930 2948 2949 2962 2962 2978 2995 3015 3019 3025 3026 3074", "to_the_nearest_spectators_Å": ["Mo1–C(l) 2.40", "H26–C(l) 2.57", "H37–C(l) 2.58"], "structure_Å": "Mo1 0.00 0.00 1.88; C2 -2.94 -0.97 2.97; H3 -3.36 -0.11 2.45; H4 -2.72 -0.69 4.02; H5 -3.71 -1.76 2.99; N6 -1.74 -1.47 2.29; C7 -1.40 -2.80 2.84; H8 -0.49 -3.19 2.38; H9 -1.27 -2.75 3.93; H10 -2.23 -3.51 2.64; C11 0.64 -1.24 4.61; H12 0.68 -2.30 4.91; H13 -0.37 -0.86 4.81; H14 1.34 -0.69 5.27; N15 1.02 -1.06 3.22; C16 2.23 -1.83 2.94; H17 2.61 -1.63 1.94; H18 2.02 -2.92 3.01; H19 3.02 -1.60 3.69; C20 2.80 1.37 2.76; H21 3.39 0.46 2.59; H22 3.48 2.24 2.69; H23 2.40 1.32 3.79; N24 1.71 1.50 1.76; C25 1.23 2.89 1.79; H26 2.04 3.59 1.52; H27 0.86 3.17 2.79; H28 0.39 3.02 1.08; C29 -0.76 1.72 4.11; H30 0.23 1.34 4.37; H31 -1.50 1.31 4.83; H32 -0.75 2.82 4.25; N33 -1.13 1.39 2.74; C34 -2.31 2.13 2.36; H35 -3.08 2.10 3.15; H36 -2.07 3.20 2.17; H37 -2.75 1.71 1.44; Mo(s) -1.83 -1.71 0.21; Mo(s) 0.57 -0.96 -0.42; Mo(s) 2.70 0.90 -0.04; C(l) -0.96 0.62 -0.23; C(l) 3.73 3.11 -0.36; C(l) -3.94 2.94 -0.49"}, "notes": ["So that value says nothing of the layer's effect, and isn't given."], "doubts": ["Some of these results are doubtful; see the notes after them."], "notes_on_the_results": {"doubts": ["Mo(N(CH3)2)4*, with the layer, moves an atom of the slab by about 1.16 Å, so it doesn't simply lie on the face as that was cut.", "In rev-vdW-DF2 1 of 5 starts of Mo(N(CH3)2)4* didn't stay as they were. The lowest of those became Mo(N(CH3)2)3* + N(CH3)2*, 0.45 eV above the given state, which may be short-lived."]}, "run_times": ["a search for a fragment's layers with the learned potential PET-MAD (126 atoms): 3,997 s on 16 vCPUs (AMD EPYC).", "anneals by molecular dynamics, and relaxations with a learned potential, and not DFT (111 atoms): 139 s on one shared H100.", "relaxations with a learned potential, and not DFT, 2 runs (111 to 148 atoms): 2 to 4 s each on one shared H100.", "rev-vdW-DF2 relaxation of a slab in our DFT code, 10 runs (111 to 148 atoms): 151 to 3,868 s each on 16 vCPUs (AMD EPYC, Intel Xeon).", "rev-vdW-DF2 single point on a slab in our DFT code, with a search for lower electronic states, 7 runs (111 to 148 atoms): 67 to 1,888 s each on 16 vCPUs (AMD EPYC, Intel Xeon).", "a search for a fragment's poses with the learned potential PET-MAD (136 atoms): 3,778 s on 16 vCPUs (Intel Xeon).", "a search for a fragment's poses among spectators with the learned potential PET-MAD (148 atoms): 2,730 s on 16 vCPUs (Intel Xeon).", "a search for spectators' places around a held fragment with the learned potential PET-MAD (148 atoms): 545 s on 16 vCPUs (AMD EPYC).", "r²SCAN+rVV10 single point on a slab in our DFT code, with a search for lower electronic states, 3 runs (111 to 148 atoms): 367 to 710 s each on 16 vCPUs (AMD EPYC, Intel Xeon).", "optB88-vdW single point on a slab in our DFT code, with a search for lower electronic states, 4 runs (111 to 148 atoms): 90 to 1,448 s each on 16 vCPUs (AMD EPYC, Intel Xeon).", "RPBE single point on a slab in our DFT code, with a search for lower electronic states, 4 runs (111 to 148 atoms): 51 to 1,155 s each on 16 vCPUs (AMD EPYC, Intel Xeon).", "rev-vdW-DF2 force constants of an adsorbate by finite differences in our DFT code, 7 runs (148 atoms): 1,304 to 4,108 s each on 16 vCPUs (AMD EPYC, Intel Xeon).", "rev-vdW-DF2 relaxation with a molecule's height held in our DFT code, with the learned potential PET-MAD choosing the steps, 2 runs (148 atoms): 1,271 to 3,436 s each on 16 vCPUs (AMD EPYC, Intel Xeon).", "a single point in our DFT code, with no result as it passed its time limit: 10,804 s on 16 vCPUs (Intel Xeon).", "r²SCAN+rVV10 single point on a slab in our DFT code, with a search for lower electronic states (148 atoms): 5,408 s on 32 vCPUs (AMD EPYC)."]}